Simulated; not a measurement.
{"formula": "Rb2Na2OsO6", "space_group": "C2/m", "property": "Mössbauer parameters", "of": {"nucleus": "189Os"}, "method": {"name": "r²SCAN", "program": "dft", "known_error": "These runs use's own PAW data, which differ from the ground state's."}, "notes": ["The parameters are for atoms at rest. Velocities are for the γ ray of 36.2 keV. The coupling is eQVzz, for the ground level's tabulated quadrupole moment Q of +860 mb (Stone, IAEA, INDC(NDS)-0833, 2021).", "The isomer shift is against a source of ¹⁸⁹Ir, from the density at the nucleus by a straight line that is fitted to the measured shifts of 5 sites. So few sites, none of them in an alloy, make the known error itself unsure, and three of them are complex ions, which we calculated in salts of our own choice. We haven't compared this nucleus's calculated couplings with measured ones.", "Spin–orbit coupling is left out, which can move the gradients at and beside Os. In our tests it moved some heavy elements' by next to nothing, and Bi's in Bi₂Se₃ by over half.", "The remaining notes are on the crystal's structure and ground state.", "The gap in r²SCAN is typically 20 to 30% too narrow, by our tests."], "values": {"sites": {"Os": {"isomer_shift_mm_per_s": -2.76, "quadrupole_coupling_mm_per_s": 2.67, "Vzz_1e21_V_per_m2": 3.75, "asymmetry": 0.38, "Vzz_axis": "at 78° to its shortest bond (to O)"}}}, "structure": {"cell": {"a": 5.923, "b": 9.668, "c": 6.625, "beta": 109.32}, "sites": [["Rb", "4g", 0, 0.1803, 0], ["Na", "4h", 0, 0.3396, 0.5], ["Os", "2c", 0, 0, 0.5], ["O", "4i", 0.1984, 0, 0.3326], ["O", "8j", 0.1897, 0.1361, 0.6716]], "relaxed_in": "r²SCAN", "starting_structure": "a calculated one from the Alexandria database"}, "ground_state": {"method": "r²SCAN", "program": "dft", "energy_above_hull_meV_per_atom": 32, "magnetic_order": "none"}, "notes_on_the_results": {"notes": ["By Löwdin's projections in the DFT code, Os's d orbitals hold 5.37 electrons, and dxy + dx²−y² − (dxz + dyz)/2 − dz² is 0.00, with z along the axis of Vzz. These counts move charge from anions to cations, so they compare only between sites with like neighbours, and to about 0.03 electron. A positive imbalance makes Vzz more positive, but uneven p orbitals, which aren't counted, often outweigh it."]}, "run_times": {"this_property": ["r²SCAN single point with electric field gradients (11 atoms, 245 k-points): 27 s on 4 vCPUs (Intel Xeon).", "r²SCAN single point (11 atoms, 245 k-points): 31 s on 4 vCPUs (Intel Xeon).", "Together these used 3.9 vCPU-minutes."]}}